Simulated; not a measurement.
{"formula": "MnPa2S5", "space_group": "Pbam", "property": "relaxed structure and formation energy", "method": {"name": "r²SCAN", "program": "dft", "known_error": "On compounds of Pa to Cm in our tests, with or without rVV10, it missed over 50 measured formation enthalpies by 0.07 to 0.08 eV per atom and 147 volumes by 2.2% on average. Its competing phases and elements may have used any of our builds. Put on one zero, their energies agreed within 0.13 meV per atom in nine of ten, but about one magnetic run in fifty ended in another state."}, "notes": ["A learned potential took the relaxation's first steps, and DFT finished it. No distortion of lower symmetry was looked for, except any that an order of spins or orbitals brings, so the crystal may be unstable against one.", "The values with spin–orbit coupling rest on a further run, with no atom moved and the spins started along c. All the others leave it out. With Pa to Cm we haven't tested the coupling's effect on the formation energy against measurement, and it can differ much between functionals and between programs.", "The hull is built from a list of measured and predicted phases of these elements, in the same method. Most of those were relaxed by a learned potential and then loosely by DFT, which in a few left the potential's cell as it was.", "In our tests the cohesive energies of 22 transition metals missed by 0.4 eV per atom on average, and a compound carries its elements' errors in proportion.", "In our tests the cohesive energies of Th to Cm missed by up to 1 eV per atom.", "A label such as S1 counts that element's sites, in the structure's order.", "Our list of phases has no other structure of this formula, so none was compared.", "Few compounds of Pa have been made, so a missing competing phase is likelier than usual.", "A partly filled 5f shell has several states in r²SCAN, and a calculation can end in one that is up to 0.1 eV per atom above the lowest, with another gap and another ranking of the magnetic orders.", "The moments on protactinium are the spins alone, without the orbital moment, which opposes the spin and is usually as large or larger. The real moments on protactinium, and their order, may be quite different, or they may vanish.", "Protactinium has no stable isotope, so this crystal is radioactive.", "r²SCAN can give a metal moments that are too large, or that the real one lacks, and can choose the wrong order."], "caution": "Some of these results are doubtful; see the notes after them.", "structure": {"cell": {"a": 7.558, "b": 11.447, "c": 3.755}, "sites": [["Mn", "2a", 0, 0, 0], ["Pa", "4h", 0.0119, 0.3189, 0.5], ["S", "2c", 0, 0.5, 0], ["S", "4g", 0.1892, 0.8095, 0], ["S", "4h", 0.1625, 0.0974, 0.5]], "relaxed_in": "r²SCAN", "before_relaxation": {"source": "a calculated one from the Alexandria database", "space_group": "Pbam", "cell": {"a": 7.485, "b": 11.264, "c": 3.758}, "sites": [["Mn", "2a", 0, 0, 0], ["Pa", "4h", 0.0183, 0.3211, 0.5], ["S", "2c", 0, 0.5, 0], ["S", "4g", 0.1864, 0.8071, 0], ["S", "4h", 0.1638, 0.094, 0.5]]}}, "values": {"formation_energy_eV_per_atom": -1.671, "energy_above_hull_meV_per_atom": 55, "cohesive_energy_eV_per_atom": 5.52, "band_gap_eV": 0.0, "states_at_fermi_level_per_eV_per_atom": 0.09, "unenhanced_sommerfeld_coefficient_mJ_per_K2_per_mol_of_atoms": 0.21, "density_g_per_cm3": 6.92, "volume_Å3_per_atom": 20.3, "magnetic_order": "antiferromagnetic", "kind_of_order_is_decided_in_this_method": true, "net_moment_μB_per_formula_unit": 0.0, "formation_energy_with_spin_orbit_eV_per_atom": -1.676, "band_gap_with_spin_orbit_eV": 0.0, "states_at_fermi_level_with_spin_orbit_per_eV_per_atom": 0.17, "dimensions_of_bonding": 3, "is_polar": false, "nearest_neighbours_Å": {"Mn–S": 2.51, "Pa–S": 2.78}, "neighbours": {"Mn": "6 S (4 at 2.51 and 2 at 2.61 Å) [MnS₆ octahedron, angles 83 to 97°]", "Pa": "8 S at 2.78 to 2.94 Å", "S1": "4 Pa at 2.80 Å", "S2": "1 Mn at 2.61 Å and 4 Pa (2 at 2.83 and 2 at 2.94 Å)", "S3": "2 Mn at 2.51 Å (97° apart) and 2 Pa at 2.78 and 2.81 Å"}, "shortest_distances_of_other_pairs_Å": {"Mn–Mn": 3.76, "Pa–Pa": 3.76}, "lowest_mixture_of_other_formulas": [{"formula": "MnPa8S17", "space_group": "C2/m", "share_of_atoms": 0.812, "formation_energy_eV_per_atom": -1.866, "structure_is_by_analogy": true}, {"formula": "MnS", "space_group": "F-43m", "share_of_atoms": 0.188, "formation_energy_eV_per_atom": -1.12, "structure_is_from": "the Materials Project"}], "energy_above_that_mixture_meV_per_atom": 55}, "notes_on_the_results": {"notes": ["The states at the Fermi level are averaged over about 0.1 eV. Its bands overlap so little that this average may be what gives it most of them, so they and the Sommerfeld coefficient are only rough.", "Through its 6 S, Mn shares edges with 2 Mn and 4 Pa, and corners with 8 Pa. Through its 8 S, Pa shares faces with 4 Pa, edges with 2 Mn and 1 Pa, and corners with 4 Mn and 6 Pa.", "The formation energy is relative to antiferromagnetic δ-Mn (lower in r²SCAN than its usual form), tetragonal Pa and orthorhombic S₈.", "The MnS in the mixture lies 45 meV per atom below its usual form, which is in space group Fm-3m (COD 9008675).", "It has no gap, as the valence and conduction bands overlap, by at least 0.06 eV. r²SCAN puts the filled 5f levels of protactinium too high and the empty ones too low, which can close a gap.", "With spin–orbit coupling it has no gap, as the valence and conduction bands touch. Without it there is none, as they overlap by at least 0.06 eV.", "Its bands, in r²SCAN, touch or overlap only slightly, and that functional can close a real gap."]}, "run_times": {"relaxation_and_ground_state": ["The learned potential PET-OMat, first guess at the structure, which DFT may not use (16 atoms): 13 s on 4 vCPUs (Intel Xeon).", "r²SCAN single point (16 atoms, 36 k-points, spin-polarised): 27 s on 4 vCPUs (Intel Xeon).", "r²SCAN single point, 13 runs (spin-polarised): from 9 s (16 atoms, 120 k-points, light settings) to 2.8 min (32 atoms, 75 k-points, light settings) on 16 vCPUs (Intel Xeon), summing to 6.8 min.", "r²SCAN relaxation, 2 runs (16 atoms, 120 k-points, spin-polarised): 37 s (6 steps) and 37 s (5 steps) on 16 vCPUs (Intel Xeon).", "r²SCAN single point with band energies, 3 runs (16 atoms, 270 k-points, spin-polarised): from 23 s (bands at 25 k-points) to 69 s (bands at 204 k-points) on 16 vCPUs (Intel Xeon), summing to 2.4 min.", "r²SCAN single point with density of states (16 atoms, 72 k-points, 576-point k-mesh for the density of states, spin-polarised): 62 s on 16 vCPUs (Intel Xeon).", "r²SCAN+SOC single point with density of states (16 atoms, 72 k-points, 576-point k-mesh for the density of states): 14 min on 16 vCPUs (Intel Xeon).", "r²SCAN+SOC single point with band energies (16 atoms, 72 k-points, bands at 18 k-points): 54 s on 16 vCPUs (Intel Xeon).", "Together these used 7.1 vCPU-hours."]}}